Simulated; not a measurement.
{"formula": "BAsO4", "space_group": "I-4", "property": "piezoelectric response", "method": {"name": "r²SCAN, from the Berry phases and stresses of strained cells, the Born charges and the vibrations at Γ, at 0 K", "program": "dft", "known_error": "In our tests of r²SCAN on three crystals like wurtzite, d₃₃ was 2 to 20% from the measured one, and a soft crystal's coefficients, or those whose electrons' and atoms' parts largely cancel, can be much further off."}, "notes": ["The coefficients are the independent ones of one domain, in Voigt's notation, with x along a and y in the plane of a and b. e is for a held strain, and d for a free crystal.", "The remaining notes are on the crystal's structure and ground state.", "The gap in r²SCAN is typically 20 to 30% too narrow, by our tests."], "values": {"largest_longitudinal_e_C_per_m2": 0.36, "largest_longitudinal_d_pC_per_N": 3.4, "largest_shear_d_pC_per_N": 11.7, "size_of_hydrostatic_d_pC_per_N": 0.0, "largest_longitudinal_g_mV_m_per_N": 67.2, "largest_thickness_coupling_k2_percent": 1.9, "largest_shear_thickness_coupling_k2_percent": 4.7, "largest_clamped_film_e31f_C_per_m2": 0.59, "largest_harvesting_figure_GPa": 6.5, "e_C_per_m2": {"e14": 0.08, "e15": 0.17, "e31": 0.41, "e36": 0.42}, "d_pC_per_N": {"d14": 1.5, "d15": 3.0, "d31": 2.9, "d36": 10.2}, "elastic_constants_GPa": {"C11": 126, "C12": -14.6, "C13": 50.2, "C33": 124, "C44": 56.1, "C66": 41.6, "C16": 0.1}}, "structure": {"cell": {"a": 4.486, "c": 6.813}, "sites": [["B", "2a", 0, 0, 0], ["As", "2c", 0, 0.5, 0.25], ["O", "8g", 0.1579, 0.2246, 0.1175]], "relaxed_in": "r²SCAN", "starting_structure": "a measured one from the Crystallography Open Database"}, "ground_state": {"method": "r²SCAN", "program": "dft", "energy_above_hull_meV_per_atom": 0, "magnetic_order": "none"}, "notes_on_the_results": {"notes": ["The longitudinal e is largest in size along (x, y, z) = (−0.27, 0.77, 0.58), at −0.36 C/m². Of that, +0.33 comes from the electrons with the atoms held, and −0.69 from the atoms' shifts, to which the vibration at 479 cm⁻¹ (57% O, 32% As and 11% B, by kinetic energy) gives −0.37.", "A plate's most nearly longitudinal thickness vibration has a coupling k² of up to 1.9%, with the plate's normal along (x, y, z) = (−0.31, 0.78, 0.55). Along it, the static permittivity with the cell held is 5.4, and the stiffness against stretching is 134 GPa. A shear thickness vibration's k² is up to 4.7%, with the normal along (x, y, z) = (0.23, 0.66, 0.72). Its motion is along (x, y, z) = (0.88, −0.43, 0.19), with an e of 0.37 C/m² in size and a stiffness at zero field of 55.6 GPa. The static permittivity along that normal is 5.6.", "In a film that its substrate holds in the plane, the transverse coefficient e₃₁,f, which is the charge on its faces for a stretch in the plane, is up to 0.59 C/m² in size, with the film's normal along c. With that normal, e₃₁,f is −0.59 C/m² for a stretch along (x, y, z) = (−0.39, 0.92, 0.00), against +0.59 for one across that. Of the −0.59, +0.43 comes from the electrons with the atoms held, and −1.02 from the atoms' shifts, to which the vibration at 902 cm⁻¹ (51% O and 48% B, by kinetic energy) gives −0.60. The harvesting figure e₃₁,f²/ε is up to 6.5 GPa, with the normal along c, where the film's relative permittivity is 6.0.", "In size, the largest longitudinal d is 3.4 pC/N, along (x, y, z) = (0.75, 0.33, 0.58). The largest voltage coefficient g of a plate with electrodes on its faces, which is d over the free crystal's permittivity, both along its normal, is 67.2 mV m/N, along (x, y, z) = (0.77, 0.34, 0.54). The largest shear coefficient of any cut is 11.7 pC/N in size, with the field along c, and the shear in the plane normal to the field. The crystal isn't polar, so an equal pressure on all sides gives no polarisation.", "The remaining notes are on the crystal's structure and ground state.", "An estimate puts this formula's other structure higher. It rests on a stored DFT result in the DFT code's r²SCAN+rVV10, shifted by a fit to the scale of the DFT code's r²SCAN. Only the shift depends on a structure that a learned potential relaxed."]}, "run_times": {"this_property": ["r²SCAN DFPT Γ-point phonons, permittivity and Born charges with their ground state (6 atoms, 5×5×5 k-mesh, 5×5×5 k-mesh for the density and further k-points of its own for the field's response): 17 s on 4 vCPUs (AMD EPYC).", "r²SCAN single point with Berry-phase polarisation, 5 runs (6 atoms, 6×6×6 k-mesh): 7 to 17 s each on 4 vCPUs, summing to 60 s.", "Together these used 5.1 vCPU-minutes."]}}